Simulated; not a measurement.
{"series": "BF2* → BF* + F*, on the clean faces of conductors", "what_changes": "the face", "about": "These values are gathered from the members' own records, and the series may have further members that aren't given here. A pair of members is compared in the methods that have both. The methods disagree on it if two put it in opposite orders, each by more than any stated margin, and it's otherwise too close to tell if one is within that margin. Signs are counted likewise. A percentage is null where the mean size is within the margin. Agreement between methods doesn't show that they're right.", "quantities": [{"quantity": "the reaction's energy, in eV", "methods_and_checks": ["Plane-wave PAW DFT. rev-vdW-DF2 made the structures and vibrations, from starts that learned potentials proposed, and r²SCAN+rVV10, optB88-vdW and RPBE are single points on those structures. optB88-vdW is close kin to rev-vdW-DF2, so their agreement shows little, and RPBE has no dispersion, so it binds large fragments too weakly. A star marks what is adsorbed. Each fragment is alone in its cell on a clean face, where a film that grows is crowded and rough. Energies are electronic, with no zero-point energy unless they say so. Against 9 binding energies of H, O and small molecules on Ru, Rh and Ir, derived from measurements, the mean absolute error was 0.33 eV (29% of the mean size) in rev-vdW-DF2, 0.49 (43%) in r²SCAN+rVV10, 0.33 (29%) in optB88-vdW and 0.29 (25%) in RPBE. In rev-vdW-DF2, all of them were too strong. RPBE's error is mostly that of NH₃ and two alkanes, which it binds too weakly or not at all. In rev-vdW-DF2, 7 differences between them of over 0.2 eV (0.61 on average) were 25% off, and 100% had the right sign. So rev-vdW-DF2 missed our pass mark (0.2 eV and 25%, with differences under 50% off and 85% right in sign). Trends between faces are barely tested. No measured case had a halogen, a precursor or a large ligand, or was on Mo or a compound."], "members": [{"member": "Ir(100)", "rev-vdW-DF2": 0.21, "r²SCAN+rVV10": 0.06, "optB88-vdW": 0.31, "RPBE": 0.33}, {"member": "Ir(111)", "rev-vdW-DF2": 0.67, "r²SCAN+rVV10": 0.63, "optB88-vdW": 0.74, "RPBE": 0.73}, {"member": "Ir(211)", "rev-vdW-DF2": 0.06, "r²SCAN+rVV10": -0.15, "optB88-vdW": 0.18, "RPBE": 0.21}, {"member": "Mo(110)", "rev-vdW-DF2": -0.52, "r²SCAN+rVV10": -0.61, "optB88-vdW": -0.51, "RPBE": -0.43}, {"member": "Mo(111)", "rev-vdW-DF2": -0.37, "r²SCAN+rVV10": -0.29, "optB88-vdW": -0.32, "RPBE": -0.49}, {"member": "Mo(321)", "rev-vdW-DF2": -1.16, "r²SCAN+rVV10": -1.29, "optB88-vdW": -1.13, "RPBE": -1.26}, {"member": "Pt(111)", "rev-vdW-DF2": 1.1, "r²SCAN+rVV10": 1.02, "optB88-vdW": 1.18, "RPBE": 1.16}, {"member": "Rh(100)", "rev-vdW-DF2": 0.13, "r²SCAN+rVV10": 0.0, "optB88-vdW": 0.19, "RPBE": 0.2}, {"member": "Rh(111)", "rev-vdW-DF2": 0.46, "r²SCAN+rVV10": 0.32, "optB88-vdW": 0.53, "RPBE": 0.64}, {"member": "Rh(211)", "rev-vdW-DF2": -0.08, "r²SCAN+rVV10": -0.18, "optB88-vdW": 0.01, "RPBE": -0.08}, {"member": "Ru(0001)", "rev-vdW-DF2": 0.15, "r²SCAN+rVV10": 0.1, "optB88-vdW": 0.19, "RPBE": 0.24}, {"member": "W(110)", "rev-vdW-DF2": -0.57, "r²SCAN+rVV10": -0.65, "optB88-vdW": -0.53, "RPBE": -0.53}], "agreement": {"margin": 0.05, "all methods but RPBE": {"on_each_member's_sign": {"agree": 9, "disagree": 1, "too_close_to_tell": 2}, "on_each_pair's_order": {"agree": 60, "disagree": 0, "too_close_to_tell": 6}}, "all methods": {"on_each_member's_sign": {"agree": 9, "disagree": 1, "too_close_to_tell": 2}, "on_each_pair's_order": {"agree": 58, "disagree": 1, "too_close_to_tell": 7}}, "r²SCAN+rVV10 against rev-vdW-DF2": {"on_each_member's_sign": {"agree": 10, "disagree": 1, "too_close_to_tell": 1}, "on_each_pair's_order": {"agree": 62, "disagree": 0, "too_close_to_tell": 4}, "mean_difference": -0.0933, "mean_absolute_difference_as_percent_of_the_mean_size": 23.4, "mean_absolute_difference_in_changes_between_members_as_percent_of_their_mean_size": 11.2}, "optB88-vdW against rev-vdW-DF2": {"on_each_member's_sign": {"agree": 11, "disagree": 0, "too_close_to_tell": 1}, "on_each_pair's_order": {"agree": 62, "disagree": 0, "too_close_to_tell": 4}, "mean_difference": 0.0633, "mean_absolute_difference_as_percent_of_the_mean_size": 13.9, "mean_absolute_difference_in_changes_between_members_as_percent_of_their_mean_size": 5.3}, "RPBE against rev-vdW-DF2": {"on_each_member's_sign": {"agree": 12, "disagree": 0}, "on_each_pair's_order": {"agree": 60, "disagree": 1, "too_close_to_tell": 5}, "mean_difference": 0.0533, "mean_absolute_difference_as_percent_of_the_mean_size": 19.7, "mean_absolute_difference_in_changes_between_members_as_percent_of_their_mean_size": 14.5}}}, {"quantity": "the barrier, as the rise from the reactants to the highest of them, the top and the products, in eV", "methods_and_checks": ["Plane-wave PAW DFT. rev-vdW-DF2 made the structures and vibrations, from starts that learned potentials proposed, and r²SCAN+rVV10, optB88-vdW and RPBE are single points on those structures. optB88-vdW is close kin to rev-vdW-DF2, so their agreement shows little, and RPBE has no dispersion, so it binds large fragments too weakly. A star marks what is adsorbed. Each fragment is alone in its cell on a clean face, where a film that grows is crowded and rough. Energies are electronic, with no zero-point energy unless they say so. Against 15 barriers of small molecules on Ru, Rh, Ir and NiAl, derived from measurements (three are those of functionals that match molecular beams, one of them RPBE), the mean absolute error was 0.41 eV (46% of the mean size) in rev-vdW-DF2, 0.50 (55%) in r²SCAN+rVV10, 0.35 (39%) in optB88-vdW and 0.16 (18%) in RPBE. On average rev-vdW-DF2 put the 7 from the gas 0.56 eV (77%) too low, the 5 splittings on the surface 0.29 eV (31%) too low and the 3 recombinations 0.28 eV (22%) too high. In rev-vdW-DF2, 29 differences between them of over 0.2 eV (0.87 on average) were 58% off, and 86% had the right sign. So rev-vdW-DF2 missed our pass mark (0.2 eV and 25%, with differences under 50% off and 85% right in sign). RPBE met it. Trends between faces are barely tested. No measured case had a halogen, a precursor or a large ligand, or was on Mo or a silicide."], "members": [{"member": "Ir(100)", "rev-vdW-DF2": 0.79, "r²SCAN+rVV10": 0.7, "optB88-vdW": 0.83, "RPBE": 0.96}, {"member": "Ir(111)", "rev-vdW-DF2": 0.96, "r²SCAN+rVV10": 0.92, "optB88-vdW": 1.01, "RPBE": 1.08}, {"member": "Ir(211)", "rev-vdW-DF2": 0.85, "r²SCAN+rVV10": 0.76, "optB88-vdW": 0.9, "RPBE": 1.04}, {"member": "Mo(110)", "rev-vdW-DF2": 0.28, "r²SCAN+rVV10": 0.28, "optB88-vdW": 0.29, "RPBE": 0.4}, {"member": "Mo(111)", "rev-vdW-DF2": 0.43, "r²SCAN+rVV10": 0.46, "optB88-vdW": 0.5, "RPBE": 0.5}, {"member": "Mo(321)", "rev-vdW-DF2": 0.11, "r²SCAN+rVV10": 0.04, "optB88-vdW": 0.14, "RPBE": 0.15}, {"member": "Pt(111)", "rev-vdW-DF2": 1.36, "r²SCAN+rVV10": 1.31, "optB88-vdW": 1.41, "RPBE": 1.47}, {"member": "Rh(100)", "rev-vdW-DF2": 0.74, "r²SCAN+rVV10": 0.66, "optB88-vdW": 0.75, "RPBE": 0.86}, {"member": "Rh(111)", "rev-vdW-DF2": 0.91, "r²SCAN+rVV10": 0.88, "optB88-vdW": 0.95, "RPBE": 1.02}, {"member": "Rh(211)", "rev-vdW-DF2": 0.82, "r²SCAN+rVV10": 0.8, "optB88-vdW": 0.84, "RPBE": 0.91}, {"member": "Ru(0001)", "rev-vdW-DF2": 0.71, "r²SCAN+rVV10": 0.74, "optB88-vdW": 0.73, "RPBE": 0.76}, {"member": "W(110)", "rev-vdW-DF2": 0.29, "r²SCAN+rVV10": 0.28, "optB88-vdW": 0.32, "RPBE": 0.39}], "agreement": {"margin": 0.05, "all methods but RPBE": {"on_each_member's_sign": {"agree": 11, "disagree": 0, "too_close_to_tell": 1}, "on_each_pair's_order": {"agree": 57, "disagree": 0, "too_close_to_tell": 9}}, "all methods": {"on_each_member's_sign": {"agree": 11, "disagree": 0, "too_close_to_tell": 1}, "on_each_pair's_order": {"agree": 55, "disagree": 1, "too_close_to_tell": 10}}, "r²SCAN+rVV10 against rev-vdW-DF2": {"on_each_member's_sign": {"agree": 11, "disagree": 0, "too_close_to_tell": 1}, "on_each_pair's_order": {"agree": 58, "disagree": 0, "too_close_to_tell": 8}, "mean_difference": -0.035, "mean_absolute_difference_as_percent_of_the_mean_size": 6.5, "mean_absolute_difference_in_changes_between_members_as_percent_of_their_mean_size": 12.6}, "optB88-vdW against rev-vdW-DF2": {"on_each_member's_sign": {"agree": 12, "disagree": 0}, "on_each_pair's_order": {"agree": 59, "disagree": 0, "too_close_to_tell": 7}, "mean_difference": 0.035, "mean_absolute_difference_as_percent_of_the_mean_size": 5.1, "mean_absolute_difference_in_changes_between_members_as_percent_of_their_mean_size": 5.3}, "RPBE against rev-vdW-DF2": {"on_each_member's_sign": {"agree": 12, "disagree": 0}, "on_each_pair's_order": {"agree": 57, "disagree": 0, "too_close_to_tell": 9}, "mean_difference": 0.107, "mean_absolute_difference_as_percent_of_the_mean_size": 15.6, "mean_absolute_difference_in_changes_between_members_as_percent_of_their_mean_size": 12.3}}}]}